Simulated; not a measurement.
{"formula": "Sr2Mg12Ga7", "space_group": "P-3", "property": "Bader charges", "method": {"name": "r²SCAN, with Bader's analysis of the density", "program": "our DFT code", "known_error": "In our tests on over 100 crystals, our DFT code's and VASP's mean charges of an element differed by 0.01 e in the median, and by about 0.3 e at most, in perchlorates, where our DFT code's match a calculation with all the electrons."}, "notes": ["Sites are numbered by element in the order of the structure's list, and are given only where an element's atoms differ by 0.05 e or more.", "A Bader charge is not an oxidation state: in a salt it's usually smaller, and in an alloy it also counts how the atoms share the space.", "Our own script averages the atoms' charges, and gives any maximum of the density on a bond between two like atoms of a non-metal or metalloid to those atoms.", "Electrons between the atoms, as in an electride, count as an atom's unless the density has a maximum there."], "values": {"mean_charges_e": {"Sr": 1.34, "Mg": 1.4, "Ga": -2.79}, "charges_of_unlike_sites_e": {"Ga1": -2.07, "Ga2": -2.91}, "mean_basin_volumes_Å3": {"Sr": 21.2, "Mg": 8.6, "Ga": 46.9}}, "structure": {"cell": {"a": 11.25, "c": 4.316}, "sites": [["Sr", "2d", "1/3", "2/3", 0.2443], ["Mg", "6g", 0.0483, 0.4308, 0.7488], ["Mg", "6g", 0.1125, 0.2622, 0.2499], ["Ga", "1a", 0, 0, 0], ["Ga", "6g", 0.125, 0.7104, 0.7469]], "relaxed_in": "r²SCAN", "starting_structure": "a calculated one from the Alexandria database"}, "ground_state": {"method": "r²SCAN", "program": "our DFT code", "energy_above_hull_meV_per_atom": 23, "magnetic_order": "none"}, "run_times": {"this_property": ["Our DFT code, r²SCAN single point with Bader charges (21 atoms, 192 k-points): 18 s on 16 vCPUs (AMD EPYC)."]}}